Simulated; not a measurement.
{"kind": "a ferroelectric domain wall's energy and its barrier to moving", "material": "Zr₀.₇₅Hf₀.₂₅O₂ (ordered, with one Hf in each 12-atom cell)", "phase": "the polar orthorhombic phase (Pca2₁), with its long axis a, its polar and spacer layers of oxygen stacked along b, and its polar axis c. Its non-polar parent is taken as the cubic fluorite", "condition": "on its own relaxed lattice", "wall": "180° wall on (010), with the tetragonal pattern kept and the polar layers in register", "domains": "B is A under the operation (−a,b,−c) about a cation's site of the cubic fluorite. The tetragonal pattern is the oxygen columns' alternating shift along a.", "route": "As the wall moves, each oxygen stays within its own tetrahedron of cations.", "method": "Plane-wave PAW DFT at 0 K, with no applied field and no zero-point energy, in our DFT code, whose builds are named with the runs below. The main method is r²SCAN+rVV10, on whose forces the structures were relaxed. The periodic cell has 132 sites and two walls, and is 56 Å long. Its first two vectors are the single domain's, and its third was free. The two domains were joined at a plane and relaxed, from 1 start. The learned potential PET-MAD then relaxed 15 shaken or shifted copies of one wall, and DFT tried 1 of the other forms that it found. The step is a climbing elastic band of 7 images, on which one wall moves by 5.05 Å to its next like place, everywhere at once. PET-MAD relaxed 4 starting paths, and DFT 1 of them, with steps that the potential proposed. For those starts and steps, a rough term for long-range electric fields was added to the potential. All that was done again in r²SCAN and PBEsol, each from its own relaxed crystal. The values in LDA and HSE06 are single points on the main method's structures, stretched to each one's own lattice, which tend to agree better than separate relaxations would. At this wall the LDA can favour the form halfway through a step, where it usually has no point. So its barriers, which count from a band's ends, can lie far under its highest climbs, as they did by 21 to 69% in three alloys that are rich in Zr. Our DFT code's energies are on a 4×4×1 k-mesh through Γ, where the relaxations had it shifted, at a cutoff of 540 eV (510 in HSE06). Its search for lower electronic states was on for each of those points, which were closed shells, without spin. A real wall moves far more easily, by small nuclei and with the help of heat.", "numerical_checks": "In a few early wurtzites and PbTiO₃, VASP's wall energies and barriers on the same structures lay within 3% of these. In 19 walls a search three times as wide changed no energy by over 0.1%, and lowered no barrier by over 3.4 mJ/m² (7%). In short cells of 17 wurtzites and PbTiO₃ the RPA's wall energies lay 3 to 14% over r²SCAN's, and its barriers within 9%. In AgI, CuI and CuBr its energies were 25 to 290% higher, and its barriers up to 41%. In nine fluorites its energies lay within 3%, but for the Pbca wall's, which were about 10 mJ/m² (35 to 71%) lower, and its barriers were up to 54% higher. In longer cells GaN's values moved by under 1%, and the energy and barrier of PbTiO₃'s 90° wall by 1.5 and 11%.", "series": ["Domain walls in Zr₀.₇₅Hf₀.₂₅O₂ (ordered, with one Hf in each 12-atom cell), on its own relaxed lattice, changing the wall", "The 180° wall on (010), with the tetragonal pattern kept and the polar layers in register, moving so that each oxygen stays within its own tetrahedron of cations, in crystals of the fluorite family on their own lattices, changing the crystal"], "lab_check": "No measured wall energy, barrier or binding energy was found for HfO₂ or ZrO₂, so these values are unchecked. Of the first twelve 180° walls calculated in Hf₀.₅Zr₀.₅O₂, the main method's lowest is the one that is locally Pbca, which is the one that has been imaged (PMC8814215). That is a weak test, since earlier calculations agree. A preprint's line scans find more La at two of HfO₂'s walls than in the domains (arXiv:2603.15041), and our mark, set beforehand, was that La paired with a vacancy binds by over 0.05 eV at more than half of the walls. It does so at four of the six that were calculated, one of them by only 0.07 eV, and the other two give no binding, since the vacancy hops. That too is weak, as it tests only a sign, and our rule for telling a hop was settled after those runs.", "wall_energy_mJ_per_m2": {"r²SCAN+rVV10": 349.6, "r²SCAN": 319.2, "PBEsol": 335.5, "LDA": 376.8, "HSE06": 311.5}, "barrier_to_one_step_mJ_per_m2": {"r²SCAN+rVV10": 28.5, "r²SCAN": 30.8, "PBEsol": 27.2, "LDA": 19.1, "HSE06": 26.7}, "agreement": "The methods agree on the sign of the wall's energy, and span 17% of the largest value. The methods agree on the sign of the barrier, and span 38% of the largest value.", "frame": "The wall lies in the xy plane, with the domain A above it and B below, and a step moves it upwards, so that B grows. From the non-polar parent, A's cations are shifted against its anions towards +x, and B's towards −x, and at a 90° wall both towards +z as well. A row is a line of atoms along x.", "in_r²SCAN+rVV10": {"single_domain": {"lattice_Å": {"a": 5.261, "b": 5.05, "c": 5.073}, "change_of_polarisation_as_the_wall_passes_by_Berry_phases_µC_per_cm2": 107.8}, "expansion_across_the_wall_pm": 9, "offset_of_A's_cation_lattice_from_B's_along_x_and_y_pm": [3, -3], "rows_across_the_wall": {"columns": "element, height above the wall (Å), shift along x (Å) from the middle of its four cations in the cubic parent", "rows": ["O -7.8 0.565", "O -7.8 0.550", "O -5.2 0.016", "O -5.2 0.009", "O -2.7 0.428", "O -2.7 0.472", "O -0.2 0.008", "O -0.2 -0.010", "O 2.3 -0.352", "O 2.3 -0.470", "O 4.9 -0.010", "O 4.9 -0.017", "O 7.4 -0.537", "O 7.4 -0.568"]}, "bonds_and_charges": {"about": "An ion's neighbours are the counter-ions within 1.27 times the mean of its three shortest bonds.", "in_a_domain": {"O": {"least_and_most_Bader_charge": [-1.36, -1.34]}, "Hf": {"ions_by_number_of_neighbours": {"7": 1}, "shortest_mean_longest_bond_Å": [2.031, 2.144, 2.233], "least_and_most_Bader_charge": [2.73, 2.73]}, "Zr": {"ions_by_number_of_neighbours": {"7": 3}, "shortest_mean_longest_bond_Å": [2.034, 2.16, 2.26], "least_and_most_Bader_charge": [2.69, 2.69]}}, "within_2.9_Å_of_the_wall": {"O": {"least_and_most_Bader_charge": [-1.37, -1.32]}, "Hf": {"ions_by_number_of_neighbours": {"7": 1}, "shortest_mean_longest_bond_Å": [2.025, 2.157, 2.362], "least_and_most_Bader_charge": [2.73, 2.73]}, "Zr": {"ions_by_number_of_neighbours": {"7": 3}, "shortest_mean_longest_bond_Å": [2.024, 2.179, 2.428], "least_and_most_Bader_charge": [2.69, 2.69]}}, "the_same_at_the_top_of_the_step": {"Zr": {"ions_by_number_of_neighbours": {"7": 4, "8": 1}, "shortest_mean_longest_bond_Å": [2.016, 2.191, 2.594], "least_and_most_Bader_charge": [2.69, 2.7]}, "O": {"least_and_most_Bader_charge": [-1.37, -1.33]}, "Hf": {"ions_by_number_of_neighbours": {"7": 1}, "shortest_mean_longest_bond_Å": [2.049, 2.175, 2.405], "least_and_most_Bader_charge": [2.74, 2.74]}}}, "step": {"wall's_area_in_the_cell_Å2": 26.7, "images'_energies_meV": [0, 16, 24, 23, 16, 34, 47, 28, 0], "share_of_the_step's_dipole_by_formal_charges": [0.0, 0.14, 0.28, 0.37, 0.48, 0.6, 0.72, 0.86, 1.0], "furthest_move": "O, by 1.10 Å", "order": "The cell's 2 moving rows go together.", "field_that_would_tilt_every_image_below_the_start_to_first_order_MV_per_cm": 1.2}}, "in_r²SCAN": {"lattice_Å": {"a": 5.276, "b": 5.061, "c": 5.087}, "change_of_polarisation_as_the_wall_passes_by_Berry_phases_µC_per_cm2": 103.6}, "in_PBEsol": {"lattice_Å": {"a": 5.249, "b": 5.042, "c": 5.063}, "change_of_polarisation_as_the_wall_passes_by_Berry_phases_µC_per_cm2": 108.9}, "band_edges": {"about": "On the k-mesh, with the potentials lined up in the middles of the domains.", "r²SCAN+rVV10": {"gap_of_a_single_domain_eV": 4.477, "gap_of_the_cell_with_walls_eV": 4.398, "shifts_of_its_valence_and_conduction_edges_eV": [0.09, 0.01]}, "HSE06": {"gap_of_a_single_domain_eV": 5.596, "gap_of_the_cell_with_walls_eV": 5.506, "shifts_of_its_valence_and_conduction_edges_eV": [0.11, 0.02]}}, "structure_in_r²SCAN+rVV10": {"about": "The atoms within 5.5 Å of the plane where the domains were joined, in Å.", "cell": [[5.073, 0.0, 0.0], [0.0, 5.261, 0.0], [0.012, 0.001, 55.732]], "atoms": ["O 1.243 1.216 -5.274", "O 3.788 1.436 -5.267", "O 1.237 3.846 -4.921", "O 3.780 4.086 -4.916", "Zr -0.050 2.505 -3.900", "Zr 2.489 0.155 -3.893", "O 1.686 1.894 -2.851", "O 4.211 0.802 -2.808", "O 1.717 4.553 -2.260", "O 4.267 3.409 -2.267", "Hf 0.006 -0.090 -1.210", "Zr 2.564 2.717 -1.223", "O 1.221 1.132 -0.011", "O 3.768 1.477 -0.024", "O 1.204 3.696 -0.008", "O 3.748 4.189 0.011", "Zr -0.105 2.681 1.230", "Zr 2.409 -0.086 1.242", "O 0.849 1.781 2.794", "O 3.395 0.764 2.803", "O 0.740 4.457 2.298", "O 3.267 3.352 2.266", "Hf -0.009 0.125 3.911", "Zr 2.527 2.472 3.900", "O 1.238 1.178 5.254", "O 3.783 1.408 5.247", "O 1.232 3.805 4.913", "O 3.777 4.059 4.905"]}, "run_times": ["r²SCAN+rVV10 relaxation of the unit cell in our DFT code, with starts or steps proposed by the learned potential PET-MAD, and its Berry phases (12 atoms): 59 s on 8 vCPUs (AMD EPYC).", "r²SCAN+rVV10 relaxations and elastic bands of a clean wall in our DFT code, with starts or steps proposed by the learned potential PET-MAD and a rough term for long-range fields (132 atoms): 4,967 s on 16 vCPUs (Intel Xeon).", "r²SCAN+rVV10 single points in our DFT code, with a search for lower electronic states (132 atoms): 1,292 s on 16 vCPUs (Intel Xeon).", "LDA relaxation of the unit cell in our DFT code, with starts or steps proposed by the learned potential PET-MAD, and its Berry phases (12 atoms): 176 s on 8 vCPUs (Intel Xeon).", "LDA single points in our DFT code, with a search for lower electronic states (132 atoms): 183 s on 16 vCPUs (AMD EPYC).", "HSE06 relaxation of the unit cell in our DFT code, with starts or steps proposed by the learned potential PET-MAD (12 atoms): 83 s on 8 vCPUs (Intel Xeon).", "HSE06 single points in our DFT code, with a search for lower electronic states (132 atoms): 122 s on one H100.", "r²SCAN relaxation of the unit cell in our DFT code, with starts or steps proposed by the learned potential PET-MAD, and its Berry phases (12 atoms): 52 s on 8 vCPUs (AMD EPYC).", "r²SCAN relaxations and elastic bands of a clean wall in our DFT code, with starts or steps proposed by the learned potential PET-MAD and a rough term for long-range fields (132 atoms): 3,226 s on 16 vCPUs (Intel Xeon).", "r²SCAN single points in our DFT code, with a search for lower electronic states (132 atoms): 719 s on 16 vCPUs (AMD EPYC).", "PBEsol relaxation of the unit cell in our DFT code, with starts or steps proposed by the learned potential PET-MAD, and its Berry phases (12 atoms): 159 s on 8 vCPUs (Intel Xeon).", "PBEsol relaxations and elastic bands of a clean wall in our DFT code, with starts or steps proposed by the learned potential PET-MAD and a rough term for long-range fields (132 atoms): 3,974 s on 16 vCPUs (Intel Xeon).", "PBEsol single points in our DFT code, with a search for lower electronic states (132 atoms): 624 s on 16 vCPUs (Intel Xeon)."]}